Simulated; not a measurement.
{"formula": "GdAl", "space_group": "Pm-3m", "property": "plasma frequency and Fermi velocity", "method": {"name": "r²SCAN", "program": "The DFT code and BoltzTraP2 26.3.1", "known_error": "In our tests on 28 metals, its plasma frequencies missed the measured ones by 13% in the median and were mostly too high, most of all in the magnets Fe and FeSn, at 1.7 and 2.6 times the measured."}, "notes": ["BoltzTraP2 interpolated the bands from 495 irreducible k-points. The sums over the Fermi surface are at 300 K, without spin–orbit coupling, averaged over magnetic domains. The plasma frequency is Drude's, unscreened. All electrons are taken to have one mean free path λ, which isn't calculated. Correlations that make electrons heavier are left out.", "These are the figures of the magnetic order that is given, and can change much with that order.", "The remaining notes are on the crystal's structure and ground state.", "A real form can lie above another if it is made at high pressure or temperature. DFT can also misrank two forms, as r²SCAN puts rutile above anatase, and hcp Co above bcc.", "r²SCAN can choose the wrong magnetic order in a metal."], "caution": "The crystal's structure or ground state is in some doubt; see the notes after the results.", "values": {"plasma_frequency_eV": 3.15, "rms_fermi_velocity_1e5_m_per_s": 6.68, "resistivity_times_mean_free_path_1e-16_ohm_m2": 34.9}, "structure": {"cell": {"a": 3.634}, "sites": [["Gd", "1a", 0, 0, 0], ["Al", "1b", 0.5, 0.5, 0.5]], "relaxed_in": "r²SCAN", "starting_structure": "a calculated one from the Materials Project"}, "ground_state": {"method": "r²SCAN", "program": "dft", "energy_above_hull_meV_per_atom": 71, "magnetic_order": "antiferromagnetic"}, "notes_on_the_results": {"notes": ["On their own k-mesh, these sums have 0.20 states per eV and atom at the Fermi level.", "The remaining notes are on the crystal's structure and ground state.", "Another structure of this formula, in space group Cmcm, lies 49 meV per atom below the crystal.", "In its magnetic order, a distortion strains the crystal by up to 1.6%, which is averaged out in the structure that is given."]}, "run_times": {"this_property": ["r²SCAN single point with band energies, 5 runs (4 atoms, 2,250 k-points, spin-polarised): from 8 s (bands at 90 k-points) to 13 s (bands at 320 k-points) on 16 vCPUs (AMD EPYC), summing to 56 s.", "BoltzTraP2, band interpolation and Boltzmann transport, 3 runs (4 atoms, 6 bands): from 12 s (90 irreducible k-points) to 13 s (495 irreducible k-points) on 4 vCPUs (AMD EPYC), summing to 37 s.", "Together these used 17 vCPU-minutes."]}}